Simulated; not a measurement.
{"formula": "La6MoO12", "space_group": "R-3", "property": "point defect", "of": {"defect": "Mo on La's site"}, "method": {"name": "r²SCAN supercell at one k-point, searched from several starting structures in PBEsol, relaxed in VASP, given its energies by single points in our DFT code, corrected for its size, and set against HSE06's band edges", "program": "VASP 6.6.1 for the supercells' structures, with our DFT code for their energies, our DFT code for the band edges and the permittivity, and pydefect 0.10.1 for the correction", "known_error": "This sort of defect wasn't checked systematically, but donors' levels deeper than 0.1 eV were 0.4 eV from measured ones on average, and anion vacancies' 0.6 eV; formation energies were 0.5 eV off for Schottky and Frenkel pairs, nearly all in halides, and a like calculation of neutral oxygen vacancies was 0.8 eV off. All those tests but the oxygen vacancies' had VASP's energies for the supercells, and not our DFT code's. The cells weren't relaxed again in our DFT code, which would usually change the energies only slightly. A capture's relaxation and emission peak are more sensitive to that."}, "notes": ["Charges from +3 to +1 were calculated, in a supercell of 57 atoms whose images lie 9.9 Å apart. There, at one mean-value k-point, away from Γ, VASP relaxed 13 defect structures with PBEsol, and then, with r²SCAN, the best at each charge that the defect held. A relaxation stops, often at its first step in the second functional, once it is predicted to gain under 4 meV more in the first or 8 meV in the second, and that gain is counted. One that runs out of steps may have up to 50 meV left. The size correction (after Kumagai and Oba) uses a static permittivity of 22 to 36 by axis.", "Where Mo has a partly filled d or f shell, its levels are less sure, since r²SCAN misplaces such a shell.", "The remaining notes are on the crystal's structure and ground state.", "The gap in r²SCAN is typically 20 to 30% too narrow, by our tests."], "caution": "Some of these results are doubtful; see the notes after them.", "structure": {"cell": {"a": 10.294, "c": 9.939}, "sites": [["La", "18f", 0.0482, 0.2566, 0.6486], ["Mo", "3a", 0, 0, 0], ["O", "18f", 0.0375, 0.2277, 0.4046], ["O", "18f", 0.0403, 0.1754, 0.8939]], "relaxed_in": "r²SCAN", "starting_structure": "a calculated one from the Alexandria database"}, "values": {"host_band_gap_eV": 3.72, "stable_charges": [3, 2, 1, 0], "further_charges_may_be_stable": true, "transition_levels": [{"charges": "+3/+2", "above_valence_band_eV": null, "below_conduction_band_eV": null}, {"charges": "+2/+1", "above_valence_band_eV": null, "below_conduction_band_eV": null}, {"charges": "+1/0", "above_valence_band_eV": null, "below_conduction_band_eV": null}], "formation_energy_with_fermi_level_at_valence_band_top_eV": {"+3": -7.05, "+2": -4.18, "+1": -1.11, "0": null}, "formation_energy_with_fermi_level_in_mid_gap_eV": null, "growth_for_these_energies": {"favours_the_defect": "most", "chemical_potentials_from_elements_at_0_K_eV": {"Mo": -1.37, "La": -4.79}, "in_equilibrium_with": ["the phases into which the crystal would decompose, in its place", "solid La₂O₃ from the Materials Project", "solid La₂MoO₆ from the Materials Project", "solid La₄Mo₂O₁₁ from the Materials Project"]}, "opposite_growth": {"chemical_potentials_from_elements_at_0_K_eV": {"Mo": -6.9, "La": -7.56}, "in_equilibrium_with": ["the phases into which the crystal would decompose, in its place", "O₂ gas at 1000 K and 1 bar", "solid La₂O₃ from the Materials Project", "solid La₂MoO₆ from the Materials Project"], "adds_to_formation_energy_eV": 2.77}, "unpaired_electrons": {"+3": 0, "+2": 1, "+1": 2}}, "ground_state": {"method": "r²SCAN", "program": "our DFT code", "energy_above_hull_meV_per_atom": 8, "magnetic_order": "none"}, "notes_on_the_results": {"notes": ["Aligned by the mean electrostatic potential, HSE06's valence-band top lies 0.66 eV below r²SCAN's, and its conduction-band bottom 0.29 eV above r²SCAN's, whose gap is 2.78 eV with the supercell's settings. Unless it is said below, a deep level stays put while those edges move, so its depth changes by that edge's shift.", "The formation energies and levels are from single points in our DFT code with r²SCAN, at the same k-point, on the structures that VASP relaxed: the perfect cell's and the defect's at charges of +3, +2 and +1. The elements' energies are our DFT code's too, as the chemical potentials are. The structures, the spins, the orbitals that decide which states count, the band masses and the relaxation that follows a capture are VASP's. So are r²SCAN's own gap and band edges above, and the energy by which the perfect crystal traps a carrier, which therefore compares only roughly with the energies here.", "The level (+1/0) isn't given: a further electron may well be held like the one before it, but this method can't show how deeply. It isn't known whether the defect can turn negative.", "At a charge of +3, it has 5 O at 1.76 to 1.92 Å, where La had 7 O at 2.33 to 2.76 Å (of which 2 O are now 3.28 to 3.62 Å away), and lies 0.5 Å off the site, and one O atom has moved 1.0 Å towards the defect's site. At a charge of +2, with one unpaired electron and 79% of the atoms' spin on one Mo, it has 5 O at 1.79 to 2.01 Å, where La had 7 O at 2.33 to 2.76 Å (of which 2 O are now 3.17 to 3.55 Å away), and lies 0.5 Å off the site, and 2 O atoms have moved 0.7 to 0.9 Å towards the defect's site. At a charge of +1, with two unpaired electrons and 86% of the atoms' spin on two Mo, it has 5 O at 1.85 to 2.09 Å, where La had 7 O at 2.33 to 2.76 Å (of which 2 O are now 3.44 to 3.57 Å away), and lies 0.6 Å off the site, and one O atom has moved 0.8 Å towards the defect's site.", "These energies put the crystal 8 meV per atom above its competing phases of other formulas, which is within the functional's error, so it is taken as level with them, which narrows the chemical potentials' range or fixes them.", "These numbers aren't settled, and are only for information. With the Fermi level at the valence-band top, the formation energy came out at 2.53 eV or less at a charge of 0. A bound isn't a run's energy, but that of the next charge with a weakly bound carrier added.", "O₂ is taken as no richer than at 1000 K and 1 bar, and all else is at 0 K. With the Fermi level less than 2.35 eV above the valence-band top its energy is below zero, so it would form until it had pushed the Fermi level back.", "The charge +2 is stable by only 0.10 eV, which is within this method's error, so it may not be stable at all. Each charge's spin was chosen at a k-point that splits degenerate levels, and in PBEsol unless another came close there, so a higher one may be the true one. Only the nearest neighbours are listed, so longer bonds may be left out. In such a compound of Mo, HSE06's gap may be too wide as well as too narrow, and the levels' depths err with it. The edges' error also passes into the formation energies of charged states, and of those with a shallow or localised carrier.", "At one or more charges, the potentials at the distant atoms, on which the correction for the supercell's size is aligned, disagree among themselves. So that correction is unusually uncertain there, and the values that it's likeliest to spoil aren't given."]}, "run_times": {"this_property": ["Our DFT code, r²SCAN single point, 5 runs: from 9 s (19 atoms, 54 k-points) to 3.0 min (57 atoms, 1 k-point, spin-polarised, charged cell) on 4 vCPUs (Intel Xeon), summing to 5.5 min.", "Our DFT code, HSE06 single point with band energies (19 atoms, 54 k-points, bands at 2 k-points): 2.5 min on 16 vCPUs (AMD EPYC).", "Our DFT code, r²SCAN single point with band energies (19 atoms, 81 k-points, bands at 4 k-points): 19 s on 4 vCPUs (Intel Xeon Platinum 8488C).", "Our DFT code, r²SCAN DFPT Γ-point phonons, permittivity and Born charges with their ground state (19 atoms, 54 k-points, further k-points of its own for the field's response): 2.0 min on 4 vCPUs (Intel Xeon 6975P-C).", "pydefect, finite-size charge corrections, 18 runs: 2 to 4 s each on 4 vCPUs (AMD EPYC), summing to 52 s.", "Its runs, timed or not, include those on the perfect crystal, and any on an element, but not those behind its hull of competing phases."]}}